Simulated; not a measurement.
{"material": "amorphous Ti₀.₆Ca₀.₄O₁.₁₆N₀.₂₉ on GaN", "family": "amorphous insulators on GaN and silicon carbide", "design": {"channel": "GaN", "host": "Ti", "guest": "Ca", "share": 0.4, "nitrogen": 0.2}, "what": "one cell of amorphous Ti₀.₆Ca₀.₄O₁.₁₆N₀.₂₉", "formula": "Ca18Ti27N14O51", "method": "Quenched from the melt with the learned potential PET-MAD, which also gave the vibrations, and relaxed with its cell in r²SCAN (our DFT code). The gap with vibrations is from one snapshot, so its difference from the gap at rest is noisy. A gap is at Γ. It passes over one filled level for every 20 anions, and up to as many empty ones that are spread over fewer than ten atoms. The optical permittivity is from r²SCAN in VASP.", "check_against_measurements": {"summary": "Barriers for holes were compared with 18 photoemission values from three groups, mostly of simple oxides on GaN. A change of insulator within one group's values was 0.63 eV off, against 1.03 eV for predicting no change, but among the metal oxides alone it was hardly better than predicting no change. Barriers for electrons failed the same check (1.6 eV off, no better than no change), and oxynitrides, the interface's own dipole and the other properties are unchecked.", "properties": {"barrier for holes": {"bar": "missed, with an error in a change of 0.63 eV, where 0.5 was allowed and predicting no change gives 1.03", "least_change_taken_as_resolved": "0.65 eV"}}, "failed": {"barrier for electrons": "an error in a change of 1.63 eV, against a bar of 0.50 and 1.60 for predicting no change"}}, "known_limit": "Against 12 measured cases on GaN and SiC, ten of this method's conduction edges were within about 0.8 eV, as often high as low. MgO's was about 3 eV too low, and that of an oxide of Al and Ti 1.5 eV too high. So a change in the barrier for electrons between insulators was no better than predicting none.", "caveats": ["By our own rule, a cell is partly crystallised if its cations' strongest Bragg peak is over half a perfect crystal's. Glassy ones have 0.15 to 0.4 of it, and some lie between.", "The hybrid's gaps of these glasses can miss those of real films by about 2 eV either way. Silica's is 9.9 eV against a measured 8.9 (Afanas'ev and Stesmans, 2000), and MgO's barriers on GaN are 2.3 eV for holes and 0.1 for electrons, against a measured 1.2 and 2.8 (Supardan and colleagues, 2019)."], "quench_ps": 14.4, "partly_crystallised": false, "density_g_cm3": 3.226, "optical_permittivity_zz": 4.498, "gap_ev": {"r2scan": 2.787, "hse06": 3.763, "dielectric_dependent_pbe0": 4.284, "dielectric_dependent_pbe0_with_vibrations": 4.138}, "cations": {"Ca": {"anions_around": 6.056, "median_bond_angstrom": 2.385}, "Ti": {"anions_around": 4.889, "median_bond_angstrom": 1.917}}, "largest_force_left_ev_angstrom": 0.037, "structure_from_learned_potential": {"lattice_angstrom": [[11.538, 0.0, 0.0], [0.0, 11.538, 0.0], [0.0, 0.0, 11.538]], "sites_fractional": [["Ca", 0.4334, 0.2284, 0.1597], ["O", 0.5891, 0.2043, 0.2907], ["O", 0.4159, 0.4595, 0.2465], ["Ti", 0.8966, 0.7752, 0.2598], ["O", 0.7466, 0.1038, 0.692], ["Ti", 0.561, 0.674, 0.5571], ["O", 0.6502, 0.6923, 0.7346], ["O", 0.1667, 0.106, 0.4375], ["Ti", 0.9092, 0.3311, 0.9356], ["O", 0.0722, 0.9638, 0.9481], ["O", 0.7352, 0.2696, 0.4898], ["O", 0.9952, 0.5639, 0.479], ["O", 0.0305, 0.4371, 0.8652], ["Ti", 0.1227, 0.2253, 0.5297], ["N", 0.8882, 0.1617, 0.9866], ["Ti", 0.8862, 0.2928, 0.4131], ["Ti", 0.0054, 0.0997, 0.8816], ["Ti", 0.1745, 0.0437, 0.0521], ["Ti", 0.1145, 0.2986, 0.7685], ["O", 0.292, 0.6278, 0.8556], ["Ti", 0.7621, 0.8725, 0.4572], ["O", 0.0943, 0.6832, 0.0433], ["O", 0.9758, 0.014, 0.7487], ["Ti", 0.7517, 0.0672, 0.9674], ["O", 0.5032, 0.6642, 0.4136], ["Ca", 0.3931, 0.7884, 0.3079], ["N", 0.1453, 0.1848, 0.919], ["Ca", 0.7293, 0.2776, 0.1574], ["O", 0.3043, 0.2571, 0.3024], ["Ti", 0.2747, 0.6672, 0.702], ["N", 0.8503, 0.5369, 0.6788], ["N", 0.2348, 0.8943, 0.1059], ["Ti", 0.1355, 0.4748, 0.5201], ["Ti", 0.343, 0.3678, 0.4016], ["Ti", 0.3857, 0.9287, 0.0536], ["O", 0.6035, 0.2963, 0.7222], ["Ca", 0.0683, 0.758, 0.5014], ["Ca", 0.7206, 0.8744, 0.731], ["O", 0.6626, 0.5549, 0.5319], ["O", 0.609, 0.8345, 0.539], ["O", 0.6319, 0.1414, 0.8906], ["O", 0.8503, 0.6385, 0.1865], ["Ca", 0.1846, 0.7942, 0.9061], ["N", 0.8011, 0.905, 0.3081], ["O", 0.5743, 0.3075, 0.0365], ["Ti", 0.7885, 0.54, 0.0793], ["Ca", 0.9165, 0.7789, 0.963], ["O", 0.9443, 0.1873, 0.5355], ["O", 0.8268, 0.4467, 0.3931], ["O", 0.9549, 0.2406, 0.7924], ["Ca", 0.614, 0.9952, 0.2603], ["Ca", 0.5973, 0.4981, 0.3518], ["O", 0.6626, 0.4899, 0.1589], ["Ca", 0.3433, 0.9869, 0.7696], ["O", 0.2282, 0.8537, 0.4172], ["N", 0.7748, 0.6312, 0.9468], ["Ca", 0.4907, 0.478, 0.0622], ["O", 0.3525, 0.9832, 0.5815], ["N", 0.1488, 0.5898, 0.6362], ["N", 0.5716, 0.4967, 0.8711], ["N", 0.2373, 0.5124, 0.3939], ["Ti", 0.3085, 0.2295, 0.9213], ["Ti", 0.2703, 0.5301, 0.2411], ["O", 0.8815, 0.2234, 0.279], ["Ti", 0.5989, 0.212, 0.4477], ["O", 0.3947, 0.8571, 0.9128], ["Ti", 0.5171, 0.9832, 0.5386], ["O", 0.9691, 0.8558, 0.14], ["Ti", 0.1274, 0.7704, 0.1668], ["Ca", 0.1211, 0.2698, 0.2384], ["N", 0.8669, 0.9187, 0.5657], ["O", 0.8198, 0.7137, 0.4442], ["O", 0.717, 0.0721, 0.1178], ["O", 0.429, 0.6532, 0.6495], ["O", 0.0448, 0.3414, 0.4075], ["Ti", 0.0068, 0.5525, 0.7377], ["O", 0.4351, 0.9766, 0.3839], ["Ca", 0.8071, 0.3169, 0.6784], ["Ca", 0.4868, 0.6903, 0.8441], ["O", 0.8904, 0.4094, 0.0847], ["Ca", 0.1851, 0.4979, 0.9702], ["N", 0.0431, 0.7261, 0.3031], ["Ca", 0.992, 0.5237, 0.2795], ["O", 0.647, 0.0363, 0.454], ["O", 0.4158, 0.1755, 0.8023], ["N", 0.7756, 0.3845, 0.8748], ["O", 0.0507, 0.3785, 0.6395], ["Ti", 0.5865, 0.134, 0.7393], ["O", 0.0956, 0.097, 0.1708], ["O", 0.7849, 0.9257, 0.9127], ["Ti", 0.8332, 0.567, 0.5133], ["O", 0.5103, 0.1491, 0.5749], ["O", 0.1503, 0.4567, 0.1672], ["O", 0.5439, 0.9757, 0.709], ["N", 0.3405, 0.0915, 0.0276], ["Ti", 0.2826, 0.9918, 0.4433], ["O", 0.0129, 0.6844, 0.8128], ["N", 0.2503, 0.3355, 0.5316], ["Ca", 0.9086, 0.0415, 0.1921], ["O", 0.4903, 0.8826, 0.1596], ["O", 0.277, 0.6794, 0.1944], ["Ca", 0.4065, 0.3216, 0.6653], ["O", 0.335, 0.3469, 0.0232], ["O", 0.2582, 0.3562, 0.8058], ["O", 0.1548, 0.1719, 0.6749], ["Ti", 0.618, 0.343, 0.8851], ["O", 0.4964, 0.3496, 0.4597], ["Ti", 0.7217, 0.5646, 0.8134], ["Ti", 0.8896, 0.0604, 0.6292], ["O", 0.235, 0.8143, 0.7151]]}, "structure_after_r2scan": {"lattice_angstrom": [[11.437, 0.39, 0.293], [0.39, 11.329, 0.074], [0.293, 0.074, 12.041]], "sites_fractional": [["Ca", 0.4325, 0.2455, 0.1441], ["O", 0.5925, 0.2084, 0.2941], ["O", 0.4141, 0.4411, 0.2304], ["Ti", 0.9028, 0.7754, 0.2588], ["O", 0.7426, 0.1081, 0.6867], ["Ti", 0.5522, 0.6827, 0.5358], ["O", 0.6676, 0.7095, 0.7741], ["O", 0.1659, 0.1078, 0.4349], ["Ti", 0.9003, 0.3277, 0.9222], ["O", 0.0713, 0.9596, 0.9421], ["O", 0.7276, 0.2756, 0.4857], ["O", 0.0002, 0.5686, 0.4854], ["O", 0.0249, 0.4285, 0.8583], ["Ti", 0.1223, 0.228, 0.5329], ["N", 0.8762, 0.1565, 0.9734], ["Ti", 0.8857, 0.293, 0.4162], ["Ti", 0.994, 0.0882, 0.8694], ["Ti", 0.1633, 0.0487, 0.0384], ["Ti", 0.114, 0.2872, 0.7668], ["O", 0.2898, 0.6197, 0.8395], ["Ti", 0.7645, 0.8865, 0.4565], ["O", 0.1051, 0.6775, 0.0409], ["O", 0.9591, 0.9987, 0.749], ["Ti", 0.7418, 0.0653, 0.9728], ["O", 0.5077, 0.661, 0.3995], ["Ca", 0.3864, 0.7875, 0.3013], ["N", 0.141, 0.1749, 0.905], ["Ca", 0.7296, 0.2766, 0.1584], ["O", 0.3188, 0.2425, 0.3018], ["Ti", 0.2711, 0.6715, 0.6975], ["N", 0.8549, 0.5482, 0.6823], ["N", 0.2288, 0.8936, 0.0988], ["Ti", 0.1422, 0.4768, 0.5225], ["Ti", 0.3471, 0.3584, 0.3933], ["Ti", 0.3815, 0.9282, 0.0504], ["O", 0.5858, 0.3047, 0.7351], ["Ca", 0.0581, 0.768, 0.4925], ["Ca", 0.7372, 0.8811, 0.7403], ["O", 0.6641, 0.5638, 0.5401], ["O", 0.6109, 0.8339, 0.5365], ["O", 0.6223, 0.136, 0.8904], ["O", 0.8685, 0.6284, 0.2015], ["Ca", 0.193, 0.7904, 0.9083], ["N", 0.8018, 0.9088, 0.309], ["O", 0.5829, 0.3247, 0.0376], ["Ti", 0.8043, 0.5352, 0.1013], ["Ca", 0.9194, 0.7713, 0.969], ["O", 0.9397, 0.1968, 0.5445], ["O", 0.8325, 0.4546, 0.4081], ["O", 0.9518, 0.2352, 0.7852], ["Ca", 0.604, 0.995, 0.2626], ["Ca", 0.6229, 0.4831, 0.3702], ["O", 0.6755, 0.4863, 0.1818], ["Ca", 0.3253, 0.9895, 0.7671], ["O", 0.2333, 0.8504, 0.4298], ["N", 0.7818, 0.6223, 0.9747], ["Ca", 0.5192, 0.5126, 0.0809], ["O", 0.3545, 0.9816, 0.5875], ["N", 0.1539, 0.5925, 0.6307], ["N", 0.5725, 0.5189, 0.8874], ["N", 0.2345, 0.5047, 0.3849], ["Ti", 0.3034, 0.2247, 0.9156], ["Ti", 0.2687, 0.5204, 0.2341], ["O", 0.8808, 0.2263, 0.286], ["Ti", 0.6003, 0.2087, 0.4444], ["O", 0.3895, 0.8587, 0.9115], ["Ti", 0.516, 0.9887, 0.5509], ["O", 0.9669, 0.8516, 0.1361], ["Ti", 0.1328, 0.767, 0.1582], ["Ca", 0.132, 0.2491, 0.2567], ["N", 0.8787, 0.9265, 0.551], ["O", 0.8246, 0.7214, 0.4509], ["O", 0.7101, 0.072, 0.1207], ["O", 0.4301, 0.665, 0.6406], ["O", 0.0448, 0.3371, 0.4113], ["Ti", 0.0097, 0.55, 0.7356], ["O", 0.4353, 0.9728, 0.3902], ["Ca", 0.7917, 0.3196, 0.674], ["Ca", 0.4815, 0.6976, 0.8258], ["O", 0.8854, 0.3902, 0.0705], ["Ca", 0.1803, 0.4916, 0.9629], ["N", 0.053, 0.7321, 0.2999], ["Ca", 0.006, 0.5205, 0.3031], ["O", 0.646, 0.0345, 0.4516], ["O", 0.4111, 0.1659, 0.7974], ["N", 0.7682, 0.3864, 0.859], ["O", 0.0598, 0.3794, 0.6393], ["Ti", 0.5766, 0.1368, 0.7474], ["O", 0.0807, 0.1084, 0.1526], ["O", 0.7856, 0.9231, 0.9188], ["Ti", 0.837, 0.5762, 0.5249], ["O", 0.5097, 0.155, 0.5778], ["O", 0.1518, 0.446, 0.1726], ["O", 0.5485, 0.976, 0.7065], ["N", 0.3307, 0.093, 0.0253], ["Ti", 0.2859, 0.9883, 0.4537], ["O", 0.0138, 0.6759, 0.8188], ["N", 0.253, 0.3265, 0.5219], ["Ca", 0.9022, 0.0433, 0.1881], ["O", 0.4821, 0.8883, 0.1588], ["O", 0.2863, 0.6733, 0.1876], ["Ca", 0.3995, 0.3209, 0.6555], ["O", 0.3301, 0.3447, 0.0043], ["O", 0.252, 0.3486, 0.797], ["O", 0.1569, 0.1607, 0.6683], ["Ti", 0.6096, 0.3586, 0.8874], ["O", 0.4939, 0.354, 0.459], ["Ti", 0.7281, 0.574, 0.8403], ["Ti", 0.8908, 0.0617, 0.6273], ["O", 0.2299, 0.8217, 0.7234]]}, "run_times": ["r²SCAN and HSE06 on the channel's crystal in our DFT code (4 atoms): 11 s on 16 vCPUs (Intel Xeon).", "melt, quench and vibrations of the glass with PET-MAD, 6 runs (110 atoms): 2,108 to 2,234 s each on 4 vCPUs (AMD EPYC).", "r²SCAN relaxation of the glass in our DFT code, 6 runs (110 atoms): 172 to 1,082 s each on 16 vCPUs (AMD EPYC, Intel Xeon).", "levels of the glass in our DFT code, once with HSE06 and twice with dielectric-dependent PBE0, 6 runs (110 atoms): 370 to 773 s each on 16 vCPUs (AMD EPYC, Intel Xeon).", "melt and quench of the insulator on the channel with PET-MAD, 10 runs (291 atoms): 683 to 1,849 s each on 16 vCPUs (AMD EPYC, Intel Xeon).", "r²SCAN relaxation of the stack in our DFT code, 10 runs (381 atoms): 472 to 1,217 s each on 16 vCPUs (AMD EPYC, Intel Xeon)."]}